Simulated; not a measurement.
{"formula": "Yb3Ga8", "space_group": "Immm", "property": "electric field gradients and quadrupole couplings", "method": {"name": "r²SCAN", "program": "dft", "known_error": "In our tests on 74 crystals, 83 quadrupole couplings of various elements lay typically 10% from the measured ones, and within 25% four times in five, though small ones can be far off."}, "notes": ["The gradients are for atoms at rest. Vzz is the tensor's principal value of largest size. A coupling is the size of eQVzz/h, for the isotope's tabulated quadrupole moment Q (Stone, IAEA, INDC(NDS)-0833, 2021). A site's number counts its element's sites in the structure's order.", "Spin–orbit coupling is left out, which can move the gradients at and beside Yb. In our tests it moved some heavy elements' by next to nothing, and Bi's in Bi₂Se₃ by over half.", "The remaining notes are on the crystal's structure and ground state.", "r²SCAN binds trivalent Yb too weakly, by about 0.6 eV for each Yb atom beyond its usual error, and divalent YbCl₂ by 0.4, in our tests against measurement. It also puts Yb's filled 4f levels too high, which narrows the gap of a compound of divalent Yb or closes it."], "caution": "Some of these results are doubtful; see the notes after them.", "structure": {"cell": {"a": 4.122, "b": 4.26, "c": 25.311}, "sites": [["Yb", "2a", 0, 0, 0], ["Yb", "4j", 0.5, 0, 0.3544], ["Ga", "4i", 0, 0, 0.2515], ["Ga", "4i", 0, 0, 0.452], ["Ga", "4j", 0.5, 0, 0.0943], ["Ga", "4j", 0.5, 0, 0.1902]], "relaxed_in": "r²SCAN", "starting_structure": "a calculated one from the Materials Project"}, "values": {"sites": {"Yb1": {"Vzz_1e21_V_per_m2": null}, "Yb2": {"Vzz_1e21_V_per_m2": null}, "Ga1": {"Vzz_1e21_V_per_m2": -5.99, "asymmetry": 0.24, "Vzz_axis": "along c", "isotope": "69Ga", "quadrupole_coupling_size_MHz": 24.8, "highest_NQR_line_MHz": 12.5}, "Ga2": {"Vzz_1e21_V_per_m2": 3.55, "asymmetry": 0.01, "Vzz_axis": "along a", "isotope": "69Ga", "quadrupole_coupling_size_MHz": 14.7, "highest_NQR_line_MHz": 7.35}, "Ga3": {"Vzz_1e21_V_per_m2": 2.6, "asymmetry": 0.61, "Vzz_axis": "along a", "isotope": "69Ga", "quadrupole_coupling_size_MHz": 10.7, "highest_NQR_line_MHz": 5.7}, "Ga4": {"Vzz_1e21_V_per_m2": -2.17, "asymmetry": 0.56, "Vzz_axis": "along c (towards a neighbouring Ga)", "isotope": "69Ga", "quadrupole_coupling_size_MHz": 8.96, "highest_NQR_line_MHz": 4.71}}}, "ground_state": {"method": "r²SCAN", "program": "dft", "energy_above_hull_meV_per_atom": 12, "magnetic_order": "none"}, "notes_on_the_results": {"notes": ["In 10²¹ V/m², Vzz comes out as +3.73 (asymmetry 0.18) at Yb1 and −1.64 (asymmetry 0.55) at Yb2. That isn't given as a value, since the f shell may be partly filled, and this calculation can't be relied on for which of its orbitals are filled.", "By Löwdin's projections, Ga1's p orbital along the axis of Vzz holds 0.78 electrons, and the two across it 0.62 each on average; Ga2's p orbital along the axis of Vzz holds 0.78 electrons, and the two across it 0.75 each on average; Ga3's p orbital along the axis of Vzz holds 0.80 electrons, and the two across it 0.75 each on average. These counts move charge from anions to cations, so they compare only between sites with like neighbours, and to about 0.03 electron. In our tests an imbalance of under 0.2 electron followed the gradient poorly.", "The remaining notes are on the crystal's structure and ground state.", "Spin–orbit coupling takes the ground state's density of states at the Fermi level from 0.58 to 1.73 per eV per atom. So large a change may come from a sharp peak, and is then unreliable."]}, "run_times": {"this_property": ["r²SCAN single point with electric field gradients (11 atoms, 880 k-points): 38 s on 16 vCPUs (AMD EPYC).", "r²SCAN single point with electric field gradients (11 atoms, 400 k-points): 83 s on 4 vCPUs (AMD EPYC).", "r²SCAN single point (11 atoms, 400 k-points): 1.7 min on 4 vCPUs (AMD EPYC).", "Together these used 22 vCPU-minutes."]}}